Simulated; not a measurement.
{"formula": "Li2UAt6", "space_group": "P-31m", "property": "magnetic ground state among collinear orders", "method": {"name": "r²SCAN+rVV10", "program": "dft", "known_error": "On compounds of Ce, Yb and the actinides in our tests, it told rightly whether a magnet has a net moment or is an antiferromagnet in 29 of 41, and gave moments to 30 of 43 that have no magnetic order."}, "notes": ["The moments are spins alone, and a site's is that within a sphere whose radius is about 0.4 of its atom's shortest bond.", "The values with spin–orbit coupling rest on a further run, with no atom moved and the spins started along c. All the others leave it out. A small change in an actinide's spin doesn't show that the coupling matters little.", "Nearly all the compounds of At from which the hull is built are copies of like elements' compounds, so a missing competing phase is likelier than usual.", "Spin–orbit coupling, left out unless a result names it, is strong in At. In our r²SCAN tests it raised four astatides' formation energies by 0.2 eV per At atom, lowered KAtF₄'s by as much, and narrowed the astatides' gaps by up to 0.9 eV.", "A partly filled 5f shell has several states in r²SCAN, and a calculation can end in one that is up to 0.1 eV per atom above the lowest, with another gap and another ranking of the magnetic orders.", "The moments on uranium are the spins alone, without the orbital moment, which opposes the spin and is usually as large or larger. The real moments on uranium, and their order, may be quite different, or they may vanish.", "The ground state's band edges weren't searched for again with spin–orbit coupling, so its gap with that may be too wide. The ground state's two gaps alone don't show whether spin–orbit coupling has inverted the bands.", "With moments on an open 5f shell, the gap in r²SCAN+rVV10 was typically one to two thirds of HSE06's in our tests, both without spin–orbit coupling, which may narrow them.", "With spin–orbit coupling a gap in r²SCAN+rVV10 is usually too narrow, unless the bands are inverted, so it needn't be nearer the real one than the gap without."], "caution": "Some of these results are doubtful; see the notes after them.", "structure": {"cell": {"a": 7.511, "c": 7.163}, "sites": [["Li", "2c", "1/3", "2/3", 0], ["U", "1a", 0, 0, 0], ["At", "6k", 0.335, 0, 0.255]], "relaxed_in": "r²SCAN+rVV10", "starting_structure": "a guess, made by putting other elements into another crystal's structure, with its cell estimated from like compounds, by learned potentials and a fit to DFT's volumes"}, "values": {"magnetic_order": "antiferromagnetic", "kind_of_order_is_decided_in_this_method": true, "net_moment_μB_per_formula_unit": 0.0, "site_moments_μB": {"U": [2.16, -2.16], "At": [0.03, -0.03]}, "with_spin_orbit": {"sizes_of_spin_moments_μB": {"U": 2.1}}, "without_it_on_the_same_k_points": {"sizes_of_spin_moments_μB": {"U": 2.16}}, "list_of_orders": [{"order": "the ground state's order (spins opposed in all of the U–U pairs at 7.16 Å and 2/3 at 7.51 Å)", "energy_meV_per_magnetic_atom": -1.5}, {"order": "spins opposed in none of the U–U pairs at 7.16 Å and 2/3 at 7.51 Å", "energy_meV_per_magnetic_atom": -1.5}, {"order": "spins opposed in all of the U–U pairs at 7.16 Å and none at 7.51 Å", "energy_meV_per_magnetic_atom": -0.2}, {"order": "parallel spins", "energy_meV_per_magnetic_atom": 0}]}, "ground_state": {"method": "r²SCAN+rVV10", "program": "dft", "energy_above_hull_meV_per_atom": 0}, "notes_on_the_results": {"notes": ["By their coarse meshes of k-points, the list's energies can be several meV off.", "Spins are opposed in all of the U–U pairs at 7.16 Å and in 2/3 at 7.51 Å. The spins form alternating (101) layers, 4.8 Å apart. With its spins parallel, the net moment is 2.00 μB per formula unit, which counts the spin outside the spheres too. The spins lie 7.2 Å or more apart and hardly couple, so they would be paramagnetic at all but the lowest temperatures.", "This is the lowest state found from five collinear starts. The list's distances and energies, per U, are from rougher runs with fewer k-points, on the structure relaxed from parallel spins. With the full k-points, and relaxed only where that promised a gain, this state lies 1.5 meV per U below parallel spins. Relaxing this order promised next to no gain, so its structure is the one to which the parallel start relaxed. The list leaves out the state without moments, which lies at +1263.", "A run with spin–orbit coupling can settle in several states, so it was started both afresh and from the saved density of a run without the coupling. The start from the density gives the values with the coupling, since it ended 25 meV per uranium atom below the fresh start, which had a gap of 0.46 eV. These starts can't rule out a still lower state. Each run that read the density was on the DFT code, and its time includes a repeat of the run that saved it."]}}